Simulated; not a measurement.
{"material": "amorphous Ge₁₈S₅₇.₄Se₂₄.₆", "family": "chalcogenide glasses", "design": {"Ge": 18, "As": 0, "Sb": 0, "Si": 0, "Ga": 0, "chalcogens": {"S": 70, "Se": 30}}, "nominal_atomic_percent": {"Ge": 18, "S": 57.4, "Se": 24.6}, "method": "A learned potential (a NEP fitted to r²SCAN-D3) cooled 16 melts of about 400 atoms from 1400 K at 0.5 K/ps in LAMMPS. The melts were cooled under 0.1 GPa, which was then released. The densities and neighbours are the potential's, at 300 K, over the 16 that stayed amorphous. The mean coordination counts an atom's neighbours, which lie within 1.18 times the sum of the covalent radii. The neighbours are counted in the same way. The rest are means over small cells, which the potential quenched faster. r²SCAN-D3 in the DFT code relaxed the atoms without spin, in a cell whose volume the potential had set, and HSE06 was run on the result. A gap lies between a cell's highest filled and lowest empty levels at Γ. The gap without tail states leaves about four orbitals per hundred atoms out of each band. The formation energy is from the elements' crystals, with no correction. The quench is many orders of magnitude faster than any real melt's, and the glass has no hydrogen or pores, so a deposited film may be denser or lighter. This composition may crystallise or unmix when it is really melted. In tests r²SCAN-D3 lowered the potential's resting cells by 20 to 75 meV/atom, so the potential's structures are approximate.", "check_against_measurements": {"summary": "This method's density was compared with 44 bulk chalcogenide glasses. It was 5% low on average and 12% low at worst, and a change between any two was off by 4.4% (root mean square). Between like glasses of one series it did no better than keeping the volume of an atom constant. The error follows the composition, for a reason that is unchecked. Ge–As–Se glasses with at most 25% Ge and at least 60% Se were 6 to 10% too light and GeS₂ 12%, while selenides with 33 to 40% Ge were within 2%, glasses with Ga within about 3%, and tellurides 0 to 5% too light. The number density is the same quantity over the known mean mass, so it has the same errors. No deposited film was compared, and nor was any gap, formation energy or coordination number.", "properties": {"density": {"bar": "met", "least_change_taken_as_resolved": "13%"}, "number density": {"bar": "met", "least_change_taken_as_resolved": "13%"}}}, "density_g_per_cm3": {"mean": 2.787, "standard_error": 0.006}, "atoms_per_nm3": {"mean": 32.967, "standard_error": 0.07}, "mean_coordination": {"mean": 2.364, "standard_error": 0.001}, "formation_energy_ev_per_atom": {"mean": -0.104, "standard_error": 0.003}, "r2scan_gap_ev": {"mean": 1.545, "standard_error": 0.273}, "r2scan_gap_without_tail_states_ev": {"mean": 2.247, "standard_error": 0.014}, "hse06_gap_ev": {"mean": 2.153, "standard_error": 0.365}, "hse06_gap_without_tail_states_ev": {"mean": 2.955, "standard_error": 0.017}, "each_glass_density_g_per_cm3": [2.777, 2.783, 2.751, 2.775, 2.796, 2.817, 2.809, 2.774, 2.765, 2.79, 2.839, 2.77, 2.795, 2.804, 2.76, 2.781], "neighbours": {"Ge": {"Ge": {"number": 0.017, "distance_angstrom": 2.802}, "S": {"number": 3.065, "distance_angstrom": 2.246}, "Se": {"number": 0.935, "distance_angstrom": 2.379}}, "S": {"Ge": {"number": 0.961, "distance_angstrom": 2.246}, "S": {"number": 0.669, "distance_angstrom": 2.056}, "Se": {"number": 0.369, "distance_angstrom": 2.228}}, "Se": {"Ge": {"number": 0.684, "distance_angstrom": 2.379}, "S": {"number": 0.86, "distance_angstrom": 2.228}, "Se": {"number": 0.461, "distance_angstrom": 2.372}}}, "small_cells": {"asked": 6, "relaxed": 6, "with_hse06": 6, "whose_relaxation_ended_early": 0, "with_crystalline_order": 0}, "run_times": ["a learned potential's quench at 0.5 K/ps in LAMMPS, 4 melts to a run, 4 runs (399 to 401 atoms): 3,868 to 3,959 s each on 4 vCPUs (Intel Xeon).", "a learned potential's quench of 6 small cells in LAMMPS (80 atoms): 218 s on 4 vCPUs (AMD EPYC).", "r²SCAN-D3 relaxation, 6 runs (80 to 82 atoms): 127 to 462 s each on 16 vCPUs (AMD EPYC, Intel Xeon).", "r²SCAN-D3 single point, 6 runs (80 to 82 atoms): 7 to 13 s each on 16 vCPUs (AMD EPYC, Intel Xeon).", "HSE06 single point, 6 runs (80 to 82 atoms): 20 to 31 s each on 16 vCPUs (AMD EPYC)."]}